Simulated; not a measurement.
{"formula": "MgInGa", "space_group": "F-43m", "property": "orbital make-up of the electronic states", "method": {"name": "r²SCAN, with Löwdin's projections of the states", "program": "our DFT code", "known_error": "In our tests on 61 crystals, our DFT code and VASP agreed within 0.05 eV on a centre and 1 point on a share nine times in ten, but another choice of orbitals often changes a share by 10 to 60% of itself, and typically moves a centre by 0.1 eV, or by 0.3 for an early metal's d and 0.7 for a metal's p."}, "notes": ["Our DFT code projects the states on free atoms' orbitals, made orthogonal by Löwdin's method, and our own script averages over energy, so counts and shares are approximate.", "A shell's centre is the mean energy of the middle 80% of its filled states, over all its element's atoms, and its marks are the means around their 10% and 90% points. Its count includes its share of the bonds, so a formally empty shell has one too.", "Energies are from the Fermi level, and states are counted down to −17 eV. A shell may have gaps between its marks, so its centre is a mean and needn't be a level. Weight in a distant band can pull a mark far out, and the centre too.", "Densities of states are of both spins, and are converged to about 5%, except beside narrow peaks and in dips. Those at the Fermi level are averaged over about 0.1 eV, so beside a steep edge they take in its tail.", "The rest of the states lies in shells that aren't named, such as most elements' outer s, or in no orbital, as between the atoms. Most metals' empty p shells aren't projected on, so their neighbours' counts and shares take in part of that weight.", "These states are calculated without spin–orbit coupling, which would split In 5p."], "structure": {"cell": {"a": 6.47}, "sites": [["Mg", "4a", 0, 0, 0], ["In", "4b", 0.5, 0.5, 0.5], ["Ga", "4c", 0.25, 0.25, 0.25]], "relaxed_in": "r²SCAN", "starting_structure": "a calculated one from the Alexandria database"}, "values": {"filled_shells": {"In 5s": {"electrons_per_atom": 1.1, "centre_eV": -6.15, "lower_mark_eV": -9.2, "upper_mark_eV": -2.2}, "In 5p": {"electrons_per_atom": 2.2, "centre_eV": -3.59, "lower_mark_eV": -8.1, "upper_mark_eV": -1.0}, "Ga 4s": {"electrons_per_atom": 1.2, "centre_eV": -7.07, "lower_mark_eV": -9.4, "upper_mark_eV": -2.8}, "Ga 4p": {"electrons_per_atom": 2.9, "centre_eV": -3.12, "lower_mark_eV": -6.7, "upper_mark_eV": -0.9}}, "states_at_the_fermi_level_per_eV_per_atom": 0.2, "mean_states_per_eV_per_atom_in_ranges_from_the_fermi_level": {"−1.5 to 0 eV": 0.27, "−0.3 to 0 eV": 0.19, "0 to 0.3 eV": 0.2, "0 to 1.5 eV": 0.38}, "shares_at_the_fermi_level_percent": {"Ga 4p": 35, "In 5p": 22, "In 5s": 15, "Ga 4s": 5, "the rest": 23}, "states_at_the_fermi_level_per_eV_per_atom_of_its_element": {"In 5s": 0.089, "In 5p": 0.13, "Ga 4s": 0.028, "Ga 4p": 0.21}}, "ground_state": {"method": "r²SCAN", "program": "our DFT code", "energy_above_hull_meV_per_atom": 0, "magnetic_order": "none"}, "notes_on_the_results": {"notes": ["Within 1.5 eV of the Fermi level the density of states, per eV and atom and averaged over about 0.1 eV, is highest (0.59) at +1.35 eV. Within 1.5 eV of the Fermi level it is lowest (0.18) at −0.20 eV."]}, "run_times": {"this_property": ["Our DFT code, r²SCAN single point with density of states (3 atoms, 10×10×10 k-mesh, 18×18×18 k-mesh for the density of states): 17 s on 4 vCPUs (AMD EPYC)."]}}